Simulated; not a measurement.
{"formula": "SrRu2Zn2B", "space_group": "P4/mmm", "property": "surface energy and work function", "of": {"face": "(0 0 1)", "termination": "half a plane of Sr, with Zn at 1.37 Å beneath it as cut"}, "method": {"name": "r²SCAN on a slab", "program": "dft", "known_error": "In our r²SCAN tests on four faces of Fe and Ni, work functions were 0.25 to 1.0 eV too low, and Fe's mean surface energy matched measurement; other magnets' are untested."}, "notes": ["The slab was started in the crystal's magnetic order, and no other was tried at the face.", "The surface stress is rough: in our test on one face of a metal, it went from 0.8 to 1.9 N/m with the mesh and the thickness.", "The cut leaves half of one plane on each side, and a face that ends in a whole plane can have very different values.", "The cut breaks 22.6 Sr–Ru (3.53 Å), 22.6 Sr–Zn (3.28 Å), 5.7 Sr–B (2.83 Å) and 5.7 Zn–Zn (2.74 Å) bonds per nm², for the two new faces together.", "The slab is bare and stoichiometric. A learned potential (PET-OMat) chose its cut and starting positions, from which r²SCAN relaxed it. A reconstruction may have been missed, and no other thickness was tried."], "caution": "The crystal's structure or ground state is in some doubt; see the notes after the results.", "structure": {"cell": {"a": 4.207, "c": 5.659}, "sites": [["Sr", "1a", 0, 0, 0], ["Ru", "2e", 0, 0.5, 0.5], ["Zn", "2h", 0.5, 0.5, 0.2423], ["B", "1b", 0, 0, 0.5]], "relaxed_in": "r²SCAN", "starting_structure": "a calculated one, made by putting other elements into a structure from the Materials Project or the Crystallography Open Database and relaxing it with the learned potential PET-OMat", "slab": {"atoms": 24, "thickness_A": 11.3, "surface_cell": {"a": 4.21, "b": 8.41, "gamma": 90.0}}}, "values": {"surface_energy_J_per_m2": 1.12, "work_function_eV": 2.14, "tensile_surface_stress_averaged_over_directions_N_per_m": 0.1, "outer_atoms_move_out_from_slab_middle_A": {"Sr": -0.25}}, "ground_state": {"method": "r²SCAN", "program": "dft", "energy_above_hull_meV_per_atom": 30, "magnetic_order": "ferromagnetic", "kind_of_order_is_decided_in_this_method": false}, "notes_on_the_results": {"notes": ["Another cut of this face gives 1.11 J/m², as the mean of its two sides.", "The remaining notes are on the crystal's structure and ground state.", "The magnetic order is undecided, since the lowest states are too close to rank with confidence. DFT often gives a metal weak moments that the real one lacks, so this one's may not be real."]}, "run_times": {"this_property": ["The learned potential PET-OMat, first guess at the structure, which DFT may not use (6 atoms): 10 s on 4 vCPUs (AMD EPYC).", "The learned potential PET-OMat, screening and relaxations of candidate slabs, 3 runs (at most 96 atoms): from 30 s (1 face) to 4.2 min (12 faces) on 16 vCPUs (AMD EPYC), summing to 5.5 min.", "r²SCAN relaxation in a fixed cell, 6 runs (spin-polarised, cell with vacuum): from 24 s (12 atoms, 81 k-points, 4 steps) to 3.0 min (48 atoms, 27 k-points, 5 steps) on 16 vCPUs, summing to 11 min.", "r²SCAN single point, 10 runs (spin-polarised): from 10 s (6 atoms, 2,028 k-points) to 8.5 min (48 atoms, 52 k-points, cell with vacuum) on 16 vCPUs, summing to 15 min.", "Together these used 8.2 vCPU-hours.", "These runs were for 5 cuts of its faces together."]}}